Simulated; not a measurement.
{"formula": "FeNi2Pd6", "space_group": "P-3", "property": "electric field gradients and quadrupole couplings", "method": {"name": "r²SCAN", "program": "our DFT code", "known_error": "In our tests on 74 crystals, none a known magnet or with a U, 83 quadrupole couplings lay typically 10% from the measured ones, but small ones can be far off, and in four salts with nearly degenerate d orbitals Fe's Mössbauer splittings were mostly 1.6 to 3 times too large."}, "notes": ["The gradients are for atoms at rest. Vzz is the tensor's principal value of largest size. A coupling is the size of eQVzz/h, for the isotope's tabulated quadrupole moment Q (Stone, IAEA, INDC(NDS)-0833, 2021).", "The gradient at Pd is what is left of large parts that cancel. In our repeats of gradients over 0.3 × 10²¹ V/m² that passed our other checks, our DFT code's and VASP's sizes differed by over a quarter at 3 of 36 sites of Pd and 12 of 55 of Pt.", "The gradient at Ni is less sure than the known error says. In our repeats of gradients over 0.3 × 10²¹ V/m² that passed our other checks, our DFT code's and VASP's sizes differed by over a quarter at 17 of 48 sites of Ni and 12 of 44 of Ir, against 4% of all others.", "The gradients are those of the magnetic state, whose order, uneven filling of the orbitals or slight distortion can give a site a gradient or an asymmetry that the structure's symmetry forbids. Where it makes a site's atoms differ, the largest is given. An NQR line leaves out the hyperfine field of that order, which would split it.", "The remaining notes are on the crystal's structure and ground state.", "r²SCAN puts the magnetic metals Cr, Fe and Co too low in energy beside many of their compounds, so one that has been made can seem unstable, most of all where that element is among its competing phases.", "r²SCAN can give a metal moments that are too large, or that the real one lacks, and can choose the wrong order."], "caution": "Some of these results are doubtful; see the notes after them.", "structure": {"cell": {"a": 7.287, "c": 2.73}, "sites": [["Fe", "1a", 0, 0, 0], ["Ni", "2d", "1/3", "2/3", 0.2199], ["Pd", "6g", 0.0418, 0.3565, 0.7414]], "relaxed_in": "r²SCAN", "starting_structure": "a calculated one from the Alexandria database"}, "values": {"sites": {"Fe": {"Vzz_1e21_V_per_m2": 0.1, "asymmetry": 0.0}, "Ni": {"Vzz_1e21_V_per_m2": 1.77, "asymmetry": 0.0, "Vzz_axis": "along c (towards a neighbouring Ni)", "isotope": "61Ni", "quadrupole_coupling_size_MHz": 6.93, "highest_NQR_line_MHz": 3.46}, "Pd": {"Vzz_1e21_V_per_m2": 2.85, "asymmetry": 0.48, "isotope": "105Pd", "quadrupole_coupling_size_MHz": 45.5, "highest_NQR_line_MHz": 13.1}}}, "ground_state": {"method": "r²SCAN", "program": "our DFT code", "energy_above_hull_meV_per_atom": 69, "magnetic_order": "ferromagnetic"}, "notes_on_the_results": {"notes": ["By Löwdin's projections, Ni's d orbitals hold 8.66 electrons, and dxy + dx²−y² − (dxz + dyz)/2 − dz² is 0.00, with z along the axis of Vzz. These counts move charge from anions to cations, so they compare only between sites with like neighbours, and to about 0.03 electron. A positive imbalance makes Vzz more positive, but uneven p orbitals, which aren't counted, often outweigh it.", "At Fe and Pd, a coarser mesh of k-points may change the gradient by up to a quarter, or by 0.04 × 10²¹ V/m² where it is small.", "The remaining notes are on the crystal's structure and ground state.", "The crystal lies 69 meV per atom above another structure of this formula, one from OQMD in space group Fmmm."]}, "run_times": {"this_property": ["Our DFT code, r²SCAN single point with electric field gradients, 2 runs (9 atoms, spin-polarised): 1.9 min (1,536 k-points) and 5.9 min (3,630 k-points) on 16 vCPUs (Intel Xeon).", "Our DFT code, r²SCAN single point (9 atoms, 672 k-points, spin-polarised): 1.7 min on 16 vCPUs (Intel Xeon).", "Together these used 2.5 vCPU-hours."]}}